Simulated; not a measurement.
{"formula": "Ba4N2ICl", "space_group": "R-3m", "property": "relaxed structure and formation energy", "method": {"name": "r²SCAN+rVV10", "program": "dft"}, "notes": ["A learned potential took the relaxation's first steps, and DFT finished it. No distortion of lower symmetry was looked for, except any that an order of spins or orbitals brings, so the crystal may be unstable against one.", "The values with spin–orbit coupling rest on a further run, with no atom moved. All the others leave it out.", "The hull is built from a list of measured and predicted phases of these elements, in the same method. Most of those were relaxed by a learned potential and then loosely by DFT, which in a few left the potential's cell as it was.", "A label such as Ba1 counts that element's sites, in the structure's order.", "The formation energy is relative to bcc Ba, N₂ molecules, solid I₂ and Cl₂ molecules.", "Our list of phases has no other structure of this formula, so none was compared.", "The gap in r²SCAN+rVV10 is typically 20 to 30% too narrow, by our tests."], "values": {"formation_energy_eV_per_atom": -1.486, "energy_above_hull_meV_per_atom": 2, "cohesive_energy_eV_per_atom": 4.14, "band_gap_eV": 1.21, "gap_is_direct": true, "least_direct_gap_eV": 1.21, "density_g_per_cm3": 5.25, "volume_Å3_per_atom": 29.25, "magnetic_order": "none", "formation_energy_with_spin_orbit_eV_per_atom": -1.483, "band_gap_with_spin_orbit_eV": 1.2, "least_direct_gap_with_spin_orbit_eV": 1.2, "dimensions_of_bonding": 3, "is_polar": false, "nearest_neighbours_Å": {"Ba–N": 2.79, "Ba–Cl": 3.31, "Ba–I": 3.62}, "neighbours": {"Ba1": "3 N at 2.79 Å and 3 Cl at 3.31 Å [BaN₃Cl₃ octahedron, angles 77 to 95°]", "Ba2": "3 N at 2.79 Å and 3 I at 3.62 Å [BaN₃I₃ octahedron, angles 70 to 96°]", "N": "6 Ba at 2.79 Å", "I": "6 Ba at 3.62 Å", "Cl": "6 Ba at 3.31 Å"}, "shortest_distances_of_other_pairs_Å": {"Ba–Ba": 3.76}, "lowest_mixture_of_other_formulas": [{"formula": "Ba2NCl", "space_group": "R-3m", "share_of_atoms": 0.5, "formation_energy_eV_per_atom": -1.664, "structure_is_from": "the Materials Project"}, {"formula": "Ba2NI", "space_group": "R-3m", "share_of_atoms": 0.5, "formation_energy_eV_per_atom": -1.312, "structure_is_by_analogy": true}], "energy_above_that_mixture_meV_per_atom": 2}, "structure": {"cell": {"a": 4.128, "c": 47.565}, "sites": [["Ba", "6c", 0, 0, 0.1184], ["Ba", "6c", 0, 0, 0.3905], ["N", "6c", 0, 0, 0.2455], ["I", "3a", 0, 0, 0], ["Cl", "3b", 0, 0, 0.5]], "relaxed_in": "r²SCAN+rVV10", "before_relaxation": {"source": "a calculated one, made by putting other elements into a structure from the Materials Project or the Crystallography Open Database and relaxing it with the learned potential PET-OMat", "space_group": "R-3m", "cell": {"a": 4.198, "c": 48.261}, "sites": [["Ba", "6c", 0, 0, 0.1183], ["Ba", "6c", 0, 0, 0.3903], ["N", "6c", 0, 0, 0.2457], ["I", "3a", 0, 0, 0], ["Cl", "3b", 0, 0, 0.5]]}}, "notes_on_the_results": {"notes": ["Through its 3 N and 3 Cl, Ba1 shares edges with 12 Ba, and corners with 6 Ba (Ba–N/Cl–Ba 180°). Through its 3 N and 3 I, Ba2 shares edges with 12 Ba, and corners with 6 Ba (Ba–N/I–Ba 180°).", "No moments survive from a start with parallel spins.", "The band gap is direct, at the zone-boundary point k = (0, 0.5, 1). Here k is in the reciprocal axes of the conventional cell."], "on_the_method": {"known_error": "On compounds with a large volume per atom in our tests, it missed measured formation enthalpies by 0.06 eV per atom and volumes by 1.7% on average. Its competing phases and elements may have used any of our builds. Put on one zero, their energies agreed within 0.13 meV per atom in nine of ten, but about one magnetic run in fifty ended in another state."}}, "run_times": {"relaxation_and_ground_state": ["The learned potential PET-MAD, first guess at the structure, which DFT may not use (8 atoms): 10 s on 4 vCPUs (Intel Xeon).", "r²SCAN+rVV10 single point, 3 runs (8 atoms): from 7 s (25 k-points) to 13 s (196 k-points) on 4 vCPUs (AMD EPYC), summing to 30 s.", "r²SCAN+rVV10 relaxation (8 atoms, 49 k-points, 5 steps): 13 s on 4 vCPUs (Intel Xeon).", "r²SCAN+rVV10 single point with band energies, 2 runs (8 atoms, 49 k-points): 9 s (bands at 6 k-points) and 10 s (bands at 41 k-points) on 4 vCPUs.", "r²SCAN+rVV10+SOC single point with band energies (8 atoms, 25 k-points, bands at 9 k-points): 7 s on 16 vCPUs (AMD EPYC).", "Together these used 6.7 vCPU-minutes."]}}